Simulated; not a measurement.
{"fragment": "I2", "formula": "I2", "face": "tetragonal MoSi₂(112)", "about": "Part of a network of reactions for the thermal atomic layer deposition of MoSi2 on itself. The slab was cut from the crystal at rev-vdW-DF2's lattice (a = 3.215, c = 7.867 Å), and is 8.3 Å thick, with its lowest 57% of atoms held and Si outermost. In rev-vdW-DF2 it had the lowest surface energy of 19 endings of 9 low-index faces that aren't polar, each in its smallest cell, at chemical potentials midway between those of the film's equilibria with its two neighbouring solids. In rev-vdW-DF2's tests of this slab with Cl, CO and an adatom, a finer k-mesh than the energies' moved an energy of adsorption by up to 0.02 eV (1.8%), a wider cell (where the site was the same) by 0.03 eV (2.3%), and more held layers by 0.09 eV (7.4%), where the percentages are of those energies' mean size. Its outer atoms shift off their symmetric places, in patterns that lie within 0.02 eV a cell of one another. The film is taken to be this form of the crystal, though it may grow in another, or be amorphous.", "method": "Plane-wave PAW DFT. rev-vdW-DF2 made the structures and vibrations, from starts that learned potentials proposed, and r²SCAN+rVV10, optB88-vdW and RPBE are single points on those structures. optB88-vdW is close kin to rev-vdW-DF2, so their agreement shows little, and RPBE has no dispersion, so it binds large fragments too weakly. A star marks what is adsorbed. Each fragment is alone in its cell on a clean face, where a film that grows is crowded and rough. Energies are electronic, with no zero-point energy unless they say so. The slab is Mo24Si60, with its lowest 48 atoms held, in a cell of 1.24 nm² by 27.5 Å, with a dipole correction. Its k-mesh is 2×2 shifted for structures and 3×3 for energies, which are extrapolated from a Gaussian smearing of 0.2 eV. Each energy had a search for lower electronic states. rev-vdW-DF2's also tested for a magnet, and the other methods have spin only where it found one. Free molecules and solids were relaxed in rev-vdW-DF2 too, in cells and meshes of their own, and each method has one cutoff for them and the slab. Atoms count as bonded within 1.22 times the sum of their covalent radii plus 0.1 Å, and hollows of different stacking aren't told apart. Wavenumbers are with the slab held still, so by the reduced mass the stretch of a bond to one of its atoms is too low, by up to about half where that atom is much the lighter.", "search": "The learned potential PET-MAD relaxed 40 starts, which were made by docking it at random sites. It then tried 16 changes to the lowest. Another learned potential relaxed 48 more starts. DFT relaxed 5 of the proposed structures.", "known_errors": ["Against 9 binding energies of H, O and small molecules on Ru, Rh and Ir, derived from measurements, the mean absolute error was 0.33 eV (29% of the mean size) in rev-vdW-DF2, 0.49 (43%) in r²SCAN+rVV10, 0.33 (29%) in optB88-vdW and 0.29 (25%) in RPBE. In rev-vdW-DF2, all of them were too strong. RPBE's error is mostly that of NH₃ and two alkanes, which it binds too weakly or not at all. In rev-vdW-DF2, 7 differences between them of over 0.2 eV (0.61 on average) were 25% off, and 100% had the right sign. So rev-vdW-DF2 missed our pass mark (0.2 eV and 25%, with differences under 50% off and 85% right in sign). Trends between faces are barely tested. No measured case had a halogen, a precursor or a large ligand, or was on Mo or a compound.", "A random 75 early fragments were searched again, about three times as hard and from another seed. In rev-vdW-DF2 that found a state over 0.1 eV lower (3% of a mean formation energy) in 6 of them, by at most 0.8 eV. The larger ones among them had had about 50 to 65 starts on PET-MAD, where later ones have 112."], "first_starts_that_became_something_else_on_PET-MAD": {"2 I*": 35}, "adsorption_energy_eV": {"reaction": "I2(g) → I2*", "rev-vdW-DF2": -1.27, "r²SCAN+rVV10": -1.38, "optB88-vdW": -1.3, "RPBE": -0.79, "range": "0.59 eV, 50% of their mean size (0.11 eV without RPBE)", "signs": "agree"}, "formation_energy_eV": {"reaction": "2 HI(g) → I2* + H2(g)", "rev-vdW-DF2": -1.25, "r²SCAN+rVV10": -1.29, "optB88-vdW": -1.34, "RPBE": -0.72, "range": "0.62 eV, 54% of their mean size (0.09 eV without RPBE)", "signs": "agree"}, "desorption": {"about": "Whole, by detailed balance with an ideal gas, assuming that every collision sticks with no barrier, on 15 sites a nm². It may react sooner. The adsorbate's atoms vibrate harmonically on a rigid slab, with imaginary modes and those under 50 cm⁻¹ raised to that, which understates the entropy of what is loosely bound.", "°C": [200, 300, 400], "rev-vdW-DF2_zero_point_change_on_adsorbing_eV": 0.01, "free_energy_of_adsorption_at_10_Pa_eV": {"rev-vdW-DF2": [-0.11, 0.12, 0.35], "r²SCAN+rVV10": [-0.23, 0.0, 0.23], "optB88-vdW": [-0.14, 0.09, 0.32], "RPBE": [0.37, 0.6, 0.82]}, "log10_rate_constant_per_s": {"rev-vdW-DF2": [2.5, 4.7, 6.2], "r²SCAN+rVV10": [1.3, 3.7, 5.4], "optB88-vdW": [2.2, 4.5, 6.0], "RPBE": [7.6, 8.9, 9.8], "range": [6.3, 5.2, 4.4], "range_without_RPBE": [1.2, 1.0, 0.8]}}, "in_rev-vdW-DF2": {"bonded": "I to 1 Si", "bonds_to_the_slab_Å": {"I1–Si(s)": [2.58]}, "own_bonds_Å": {"I1–I2": 2.98}, "bader_charge_e": -0.4, "bader_charges_e": {"I1": -0.11, "I2": -0.29}, "work_function_eV": {"clean": 4.58, "with_it": 5.61}, "largest_move_of_a_slab_atom_Å": 0.16, "wavenumbers_cm-1": "8 8 37 48 93 131", "poses_and_their_eV_above_it_on_the_structures_mesh": [["I to 1 Si", 0.0], ["I to 1 Si", 0.23]], "structure_Å": "I1 0.00 0.00 2.16; I2 -0.58 -0.55 5.03; Si(s) -0.65 -1.15 -0.05"}, "run_times": ["a search for a fragment's poses with the learned potential PET-MAD (86 atoms): 215 s on 16 vCPUs (AMD EPYC).", "relaxations with a learned potential, and not DFT (86 atoms): 7 s on one shared H100.", "rev-vdW-DF2 relaxation of a slab, 6 runs (84 to 86 atoms): 23 to 152 s each on 16 vCPUs (AMD EPYC).", "rev-vdW-DF2 single point on a slab, with a search for lower electronic states, 3 runs (84 to 86 atoms): 18 to 273 s each on 16 vCPUs (AMD EPYC).", "r²SCAN+rVV10 single point on a slab, with a search for lower electronic states, 2 runs (84 to 86 atoms): 123 to 145 s each on 16 vCPUs (AMD EPYC).", "optB88-vdW single point on a slab, with a search for lower electronic states, 2 runs (84 to 86 atoms): 34 to 53 s each on 16 vCPUs (AMD EPYC).", "RPBE single point on a slab, with a search for lower electronic states, 2 runs (84 to 86 atoms): 23 to 48 s each on 16 vCPUs (AMD EPYC).", "rev-vdW-DF2 force constants of an adsorbate by finite differences in the DFT code (86 atoms): 186 s on 16 vCPUs (AMD EPYC)."]}